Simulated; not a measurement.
{"formula": "Ni6Pd2N", "space_group": "Fm-3m", "property": "electric field gradients and quadrupole couplings", "method": {"name": "r²SCAN", "program": "dft", "known_error": "In our tests on 74 crystals, none a known magnet or with a U, 83 quadrupole couplings lay typically 10% from the measured ones, but small ones can be far off, and in four salts with nearly degenerate d orbitals Fe's Mössbauer splittings were mostly 1.6 to 3 times too large."}, "notes": ["Vzz at other sites: Pd 0 by symmetry, N 0 by symmetry.", "The gradients are those of the magnetic state, whose order, uneven filling of the orbitals or slight distortion can give a site a gradient or an asymmetry that the structure's symmetry forbids.", "The remaining notes are on the crystal's structure and ground state.", "r²SCAN can give a metal moments that are too large, or that the real one lacks, and can choose the wrong order."], "caution": "Some of these results are doubtful; see the notes after them.", "values": {"sites": null}, "structure": {"cell": {"a": 7.365}, "sites": [["Ni", "24e", 0.2573, 0, 0], ["Pd", "8c", 0.25, 0.25, 0.25], ["N", "4a", 0, 0, 0]], "relaxed_in": "r²SCAN", "starting_structure": "a calculated one from the Alexandria database"}, "ground_state": {"method": "r²SCAN", "program": "dft", "energy_above_hull_meV_per_atom": 61, "magnetic_order": "ferromagnetic"}, "notes_on_the_results": {"notes": ["The gradients are for atoms at rest. Vzz is the tensor's principal value of largest size, in 10²¹ V/m², and η its asymmetry. C_Q is the size of eQVzz/h, for ⁶¹Ni, which has spin 3/2 and Q = +162 mb (Stone, IAEA, INDC(NDS)-0833, 2021). None is given as a value, since a gradient at Ni didn't settle.", "The gradient at Ni didn't settle, since its Vzz of about +0.29 changes by 0.09 on a coarser mesh of k-points.", "At another element's site that isn't called unsure, a coarser mesh of k-points may change the gradient by up to a quarter, or by 0.04 × 10²¹ V/m² where it is small."]}, "run_times": {"this_property": ["r²SCAN single point with electric field gradients (9 atoms, 16×16×16 k-mesh, spin-polarised): 42 s on 16 vCPUs (AMD EPYC).", "r²SCAN single point with electric field gradients (9 atoms, 12×12×12 k-mesh, spin-polarised): 57 s on 4 vCPUs (AMD EPYC).", "Together these used 15 vCPU-minutes."]}}